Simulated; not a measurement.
{"formula": "Ta3CrAl2C", "space_group": "Fd-3m", "property": "relaxed structure and formation energy", "method": {"name": "r²SCAN", "program": "dft", "known_error": "On magnetic metals in our tests, it missed measured formation enthalpies by 0.08 eV per atom and volumes by 2% on average. Its competing phases and elements may have used any of our builds. Put on one zero, their energies agreed within 0.13 meV per atom in nine of ten, but about one magnetic run in fifty ended in another state."}, "notes": ["A learned potential took the relaxation's first steps, and DFT finished it. No distortion of lower symmetry was looked for, except any that an order of spins or orbitals brings, so the crystal may be unstable against one.", "The values with spin–orbit coupling rest on a further run, with no atom moved and the spins started along c. All the others leave it out.", "The hull is built from a list of measured and predicted phases of these elements, in the same method. Most of those were relaxed by a learned potential and then loosely by DFT, which in a few left the potential's cell as it was.", "In our tests the cohesive energies of 22 transition metals missed by 0.4 eV per atom on average, and a compound carries its elements' errors in proportion.", "The states at the Fermi level are averaged over about 0.1 eV.", "The formation energy is relative to bcc Ta, antiferromagnetic bcc Cr, fcc Al and graphite.", "Our list of phases has no other structure of this formula, so none was compared.", "r²SCAN puts the magnetic metals Cr, Fe and Co too low in energy beside many of their compounds, so one that has been made can seem unstable, most of all where that element is among its competing phases. In our tests, the formation energies of CoSb, Co₂P, Zr₂Co, HfCo₂, FeGe, FeSi and Cr₃Si lay about 0.1 to 0.2 eV per atom above measured ones, but those of Pt's alloys with Cr or Fe (CrPt₃, FePt, FePt₃ and Fe₃Pt) lay about as far below.", "r²SCAN can give a metal moments that are too large, or that the real one lacks, and can choose the wrong order."], "structure": {"origin_choice": 2, "cell": {"a": 11.682}, "sites": [["Ta", "48f", 0.4323, 0.125, 0.125], ["Cr", "16c", 0, 0, 0], ["Al", "32e", 0.2096, 0.2096, 0.2096], ["C", "16d", 0.5, 0.5, 0.5]], "relaxed_in": "r²SCAN", "before_relaxation": {"source": "a guess, made by putting other elements into another crystal's structure, and relaxing or resizing it with learned potentials", "space_group": "Fd-3m", "origin_choice": 2, "cell": {"a": 11.712}, "sites": [["Ta", "48f", 0.4354, 0.125, 0.125], ["Cr", "16c", 0, 0, 0], ["Al", "32e", 0.2095, 0.2095, 0.2095], ["C", "16d", 0.5, 0.5, 0.5]]}}, "values": {"formation_energy_eV_per_atom": -0.506, "energy_above_hull_meV_per_atom": 0, "cohesive_energy_eV_per_atom": 6.53, "band_gap_eV": 0.0, "states_at_fermi_level_per_eV_per_atom": 0.29, "unenhanced_sommerfeld_coefficient_mJ_per_K2_per_mol_of_atoms": 0.69, "density_g_per_cm3": 11.01, "volume_Å3_per_atom": 14.23, "magnetic_order": "ferromagnetic", "kind_of_order_is_decided_in_this_method": true, "net_moment_μB_per_formula_unit": 1.86, "formation_energy_with_spin_orbit_eV_per_atom": -0.511, "band_gap_with_spin_orbit_eV": 0.0, "states_at_fermi_level_with_spin_orbit_per_eV_per_atom": 0.28, "dimensions_of_bonding": 3, "is_polar": false, "nearest_neighbours_Å": {"Ta–C": 2.21, "Cr–Al": 2.54}, "neighbours": {"Ta": "2 C at 2.21 Å (138° apart), 4 Al (2 at 2.75 and 2 at 2.95 Å), 2 Cr at 2.97 Å and 8 Ta (4 at 3.07 and 4 at 3.18 Å)", "Cr": "6 Al at 2.54 Å and 6 Ta at 2.97 Å [icosahedron]", "Al": "3 Cr at 2.54 Å, 6 Ta (3 at 2.75 and 3 at 2.95 Å) and 3 Al at 2.79 Å [icosahedron]", "C": "6 Ta at 2.21 Å [CTa₆ octahedron]"}, "lowest_mixture_of_other_formulas": [{"formula": "CrAl", "space_group": "Pm-3m", "share_of_atoms": 0.286, "formation_energy_eV_per_atom": -0.232, "structure_is_by_analogy": true}, {"formula": "Ta2C", "space_group": "P-3m1", "share_of_atoms": 0.286, "formation_energy_eV_per_atom": -0.698, "structure_is_from": "the Materials Project"}, {"formula": "Ta3Al2C", "space_group": "P4_132", "share_of_atoms": 0.286, "formation_energy_eV_per_atom": -0.53, "structure_is_from": "the Materials Project"}, {"formula": "Ta2Al", "space_group": "P4_2/mnm", "share_of_atoms": 0.143, "formation_energy_eV_per_atom": -0.302, "structure_is_from": "the Materials Project"}], "energy_above_that_mixture_meV_per_atom": -45}, "notes_on_the_results": {"notes": ["The relaxed crystal is itself among the listed phases, one built by analogy with a form of Ta₃CoAl₂C."]}, "run_times": {"relaxation_and_ground_state": ["The learned potential PET-OMat, first guess at the structure, which DFT may not use (28 atoms): 9 s on 4 vCPUs (AMD EPYC).", "r²SCAN single point, 2 runs (28 atoms): 25 s (5×5×5 k-mesh, light settings) and 27 s (3×3×3 k-mesh, spin-polarised) on 4 vCPUs (Intel Xeon).", "r²SCAN single point, 9 runs (spin-polarised): from 7 s (28 atoms, 5×5×5 k-mesh, light settings) to 73 s (56 atoms, 108 k-points) on 16 vCPUs, summing to 4.8 min.", "r²SCAN relaxation, 3 runs (spin-polarised, 5 steps): from 17 s (28 atoms, 5×5×5 k-mesh) to 68 s (56 atoms, 64 k-points) on 16 vCPUs (AMD EPYC), summing to 2.0 min.", "r²SCAN single point with band energies (28 atoms, 6×6×6 k-mesh, bands at 29 k-points, spin-polarised): 37 s on 16 vCPUs (Intel Xeon).", "r²SCAN single point with density of states (28 atoms, 4×4×4 k-mesh, 8×8×8 k-mesh for the density of states, spin-polarised): 13 s on 16 vCPUs (AMD EPYC).", "r²SCAN+SOC single point with density of states (28 atoms, 4×4×4 k-mesh, 8×8×8 k-mesh for the density of states): 1.8 min on 16 vCPUs (AMD EPYC).", "Together these used 2.6 vCPU-hours."]}}